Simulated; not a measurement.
{"formula": "Ce3CoAlS7", "space_group": "P6_3", "property": "a calculation that gave no result", "of": {"calculation": "harmonic phonons", "settings": {"functional": "r2SCAN", "listed": true}}, "method": {"name": "harmonic phonons, for the crystal as relaxed in r²SCAN", "program": "dft"}, "notes": ["The remaining notes are on the crystal's structure and ground state.", "r²SCAN leaves the 4f electron of trivalent Ce at the Fermi level, which can make an insulator a metal. A partly filled 4f shell has several states in r²SCAN, and a calculation can end in one that is up to 0.1 eV per atom above the lowest.", "Without a U, r²SCAN can turn an insulating sulfide or selenide with moments into a metal, as r²SCAN did GaV₄S₈ in our tests, though most such metals had no gap in HSE06 either.", "r²SCAN can give a metal moments that are too large, or that the real one lacks, and can choose the wrong order."], "caution": "The crystal's structure or ground state is in some doubt; see the notes after the results.", "structure": {"cell": {"a": 9.958, "c": 6.104}, "sites": [["Ce", "6c", 0.1437, 0.3712, 0], ["Co", "2a", 0, 0, 0.3126], ["Al", "2b", "1/3", "2/3", 0.4259], ["S", "2b", "1/3", "2/3", 0.7898], ["S", "6c", 0.0928, 0.2307, 0.5744], ["S", "6c", 0.0967, 0.5756, 0.2786]], "relaxed_in": "r²SCAN", "starting_structure": "a calculated one from the Open Quantum Materials Database"}, "ground_state": {"method": "r²SCAN", "program": "dft", "energy_above_hull_meV_per_atom": 0, "magnetic_order": "ferromagnetic", "kind_of_order_is_decided_in_this_method": false}, "notes_on_the_results": {"notes": ["It was stopped before it finished.", "The remaining notes are on the crystal's structure and ground state.", "The magnetic order is undecided, since the lowest states are too close to rank with confidence."]}, "run_times": {"this_calculation": ["r²SCAN single point, 22 runs (24 atoms, 96 k-points, spin-polarised): 11 min to 1.9 h each on 16 vCPUs, summing to 28 h.", "r²SCAN single point, with its SCF unconverged, 107 runs (spin-polarised): from 13 min (24 atoms, 96 k-points) to 2.4 h (48 atoms, 48 k-points) on 16 vCPUs, summing to 139 h.", "Together these used 2661 vCPU-hours."]}}